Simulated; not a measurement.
{"material": "amorphous La₈₄Al₁₆ oxide", "family": "amorphous high-κ oxides", "design": {"base": "La", "second": "Al", "second_percent": 16, "third": null, "third_percent": 0, "fourth": null, "fourth_percent": 0, "nitrogen": 0}, "nominal_atomic_percent": {"Al": 6.4, "La": 33.6, "O": 60.0}, "method": "One cell of this glass, which learned potentials quenched from the melt and DFT then relaxed. One cell's values scatter about the glass's. Springs kept the hot anions from pairing. So fast a quench leaves more disorder than a real glass has, and the composition may really crystallise or unmix. VASP then calculated the cells in r²SCAN+rVV10 at one k-point, without spin. A cell counts as relaxed if no force is over 0.15 eV/Å. A learned potential proposes how the ions follow a strain or a field, and directions in which it slides are pinned. That can leave one cell's modulus a fifth too high. The moduli are Voigt's averages, an upper bound. Neighbours are counted within 1.32 times the cation's usual distance to its three nearest anions, and their means are over the cations. The mean bond length averages each kind of bond's median. The formation energy is from the elements' crystals and molecules, whose runs had their own cutoff and k-meshes, with no correction. The electrons' responses are plain r²SCAN's. The spectrum is of independent electrons on a finer mesh, with the empty bands raised by HSE06's shift. Tauc's line is fitted where α is 30,000 to 200,000 per cm, and no gap is given where it ends well below the cells' lowest transitions. The index is at 633 nm, from ε∞ in a finite field, with that spectrum's dispersion.", "check_against_measurements": {"summary": "Against measurements on dense films and bulk glasses of oxides and oxynitrides, this method's mean error, and its root-mean-square error in a change, were: density 1% low and 5% (45 cases); Young's modulus 18% low and 21% (29 cases); index 1% high and 3% (34 cases); dielectric constant κ 3% low and 37% (76 cases); Tauc gap 13% low and 23% (31 cases, and 1 with no value). Over amorphous materials of all sorts, they were 1% high and 2% for 50 bond lengths, and 1% high and 13% for 53 coordination numbers. No formation energy or thermal conductivity was compared.", "properties": {"density": {"bar": "met", "least_change_taken_as_resolved": "12%"}, "Young's modulus": {"bar": "missed, with an error in a change of 21% (23% among films), against a bar of 11% and 64% for predicting no change", "least_change_taken_as_resolved": "26%"}, "refractive index": {"bar": "missed, with an error in a change of 4.1% among films, against a bar of 3.5% and 19% for predicting no change", "least_change_taken_as_resolved": "7%"}, "dielectric constant κ": {"bar": "missed, with an error in a change of 37% (45% among films), against a bar of 15% and 90% for predicting no change", "least_change_taken_as_resolved": "57%"}, "Tauc gap": {"bar": "missed, with an error in a change of 23%, against a bar of 9% and 39% for predicting no change", "least_change_taken_as_resolved": "26%"}, "mean bond length": {"bar": "missed, with an error in a change of 2.7% among films, against a bar of 2% and 22% for predicting no change", "least_change_taken_as_resolved": "4%"}, "mean coordination number": {"bar": "missed, with an error in a change of 13% (15% among films), against a bar of 10% and 69% for predicting no change", "least_change_taken_as_resolved": "17%"}}}, "known_limit": "In the comparison with measurements, five of nine films with much La or Zr had a calculated κ of 1.6 to 1.8 times the measured one, though two of LaLuO₃ had a third too little. So a rise in κ that comes from adding either may not be real.", "atoms_in_the_cell": {"Al": 7, "La": 33, "O": 60}, "density_g_per_cm3": 5.89, "youngs_modulus_gpa": 94.786, "mean_coordination": 6.125, "mean_bond_length_angstrom": 2.394, "formation_energy_ev_per_atom": -3.612, "static_dielectric_constant": 21.428, "refractive_index": 2.03, "tauc_gap_ev": 5.049, "bulk_modulus_gpa": 90.77, "shear_modulus_gpa": 35.742, "electronic_dielectric_constant": 3.995, "hse06_gap_between_levels_at_gamma_ev": 4.86, "failures": [], "structure_from_the_learned_potential": {"cubic_cell_side_angstrom": 11.732, "positions_angstrom": {"Al": [[8.682, 11.123, 1.295], [10.6, 2.4, 6.505], [9.022, 8.803, 3.698], [6.196, 1.536, 1.213], [7.608, 0.674, 6.493], [4.804, 8.557, 10.604], [9.357, 6.325, 10.591]], "La": [[10.148, 5.354, 4.264], [3.162, 0.389, 10.126], [11.487, 4.449, 0.696], [8.451, 2.162, 3.284], [2.519, 9.532, 0.783], [4.305, 7.058, 2.476], [0.023, 0.61, 0.626], [2.343, 6.508, 10.119], [10.951, 6.095, 7.78], [6.511, 6.868, 5.273], [3.451, 0.77, 2.582], [3.883, 3.829, 0.371], [8.597, 8.882, 7.285], [6.802, 11.264, 10.086], [7.472, 5.183, 1.868], [4.753, 9.385, 7.359], [6.193, 10.593, 3.909], [0.818, 3.27, 9.102], [6.285, 6.205, 9.159], [11.651, 7.829, 2.19], [2.563, 5.867, 6.204], [1.192, 3.341, 3.75], [4.956, 3.633, 4.264], [8.616, 3.13, 10.641], [2.501, 1.001, 6.338], [10.42, 0.407, 8.92], [1.129, 9.665, 7.824], [7.956, 3.964, 6.76], [2.785, 9.558, 4.553], [11.103, 11.562, 4.484], [7.797, 8.258, 0.657], [11.102, 9.001, 10.65], [5.01, 3.033, 8.312]], "O": [[7.106, 0.074, 0.847], [9.965, 7.288, 0.218], [4.325, 5.912, 4.538], [6.537, 7.376, 2.483], [9.201, 1.397, 6.941], [8.445, 1.036, 9.857], [9.53, 4.081, 2.165], [6.541, 8.639, 10.488], [0.209, 1.491, 7.16], [4.164, 10.142, 2.487], [7.203, 10.948, 7.483], [4.283, 10.202, 10.711], [0.339, 5.778, 5.618], [0.662, 11.084, 10.0], [3.246, 3.123, 2.724], [0.293, 5.453, 2.704], [9.768, 0.491, 2.132], [4.577, 4.761, 9.973], [1.101, 7.639, 0.012], [1.77, 4.364, 11.095], [2.707, 8.275, 6.566], [9.097, 10.249, 11.548], [8.974, 6.22, 6.251], [11.006, 2.146, 10.621], [5.167, 4.912, 1.941], [2.779, 2.165, 8.598], [7.775, 5.855, 11.24], [2.993, 3.381, 5.62], [4.053, 11.597, 4.932], [0.572, 7.721, 8.967], [0.547, 2.607, 1.672], [1.347, 0.961, 3.951], [10.648, 9.395, 3.985], [1.546, 5.236, 8.23], [4.243, 7.778, 9.124], [4.614, 1.649, 0.486], [1.035, 10.684, 5.756], [5.065, 8.838, 5.061], [2.136, 8.182, 2.826], [9.301, 7.179, 3.042], [10.444, 3.799, 7.534], [3.069, 10.998, 7.935], [0.142, 9.958, 1.1], [6.542, 7.86, 7.423], [7.979, 0.275, 4.792], [5.332, 1.094, 9.472], [10.492, 2.7, 4.777], [9.229, 7.351, 9.181], [2.268, 0.147, 0.678], [7.274, 2.89, 0.931], [5.885, 5.083, 6.918], [7.327, 3.953, 8.967], [7.452, 4.31, 4.229], [7.905, 8.891, 5.016], [6.49, 2.068, 6.533], [4.07, 7.604, 0.142], [5.941, 1.492, 2.973], [8.239, 9.839, 2.452], [10.371, 4.961, 10.223], [10.436, 9.965, 8.19]]}}, "structure_relaxed_by_dft": {"cubic_cell_side_angstrom": 11.735, "positions_angstrom": {"Al": [[8.683, 11.12, 1.292], [10.577, 2.395, 6.511], [9.028, 8.804, 3.706], [6.213, 1.534, 1.22], [7.588, 0.683, 6.503], [4.815, 8.553, 10.606], [9.366, 6.327, 10.598]], "La": [[10.15, 5.356, 4.274], [3.164, 0.386, 10.11], [11.491, 4.459, 0.696], [8.49, 2.163, 3.276], [2.532, 9.551, 0.794], [4.299, 7.041, 2.464], [0.026, 0.609, 0.622], [2.342, 6.51, 10.114], [10.954, 6.112, 7.78], [6.523, 6.869, 5.265], [3.454, 0.795, 2.583], [3.882, 3.814, 0.364], [8.568, 8.876, 7.312], [6.785, 11.272, 10.112], [7.47, 5.177, 1.863], [4.761, 9.382, 7.394], [6.208, 10.608, 3.908], [0.801, 3.283, 9.093], [6.285, 6.187, 9.172], [11.664, 7.834, 2.208], [2.574, 5.86, 6.208], [1.201, 3.349, 3.752], [4.981, 3.619, 4.303], [8.63, 3.125, 10.642], [2.5, 1.002, 6.331], [10.402, 0.388, 8.915], [1.131, 9.674, 7.806], [7.953, 3.954, 6.768], [2.825, 9.559, 4.556], [11.118, 11.552, 4.477], [7.807, 8.262, 0.663], [11.112, 8.992, 10.667], [4.985, 3.035, 8.292]], "O": [[7.095, 0.048, 0.867], [9.969, 7.28, 0.23], [4.329, 5.906, 4.535], [6.527, 7.399, 2.492], [9.144, 1.459, 6.981], [8.449, 1.02, 9.901], [9.533, 4.085, 2.17], [6.552, 8.655, 10.493], [0.171, 1.459, 7.143], [4.161, 10.162, 2.483], [7.193, 10.956, 7.503], [4.278, 10.194, 10.675], [0.343, 5.754, 5.625], [0.639, 11.058, 10.01], [3.255, 3.143, 2.746], [0.295, 5.455, 2.7], [9.768, 0.498, 2.108], [4.575, 4.749, 9.968], [1.103, 7.642, 0.027], [1.763, 4.376, 11.096], [2.711, 8.263, 6.573], [9.103, 10.245, 11.549], [8.972, 6.228, 6.263], [11.005, 2.14, 10.601], [5.171, 4.916, 1.911], [2.756, 2.167, 8.601], [7.787, 5.848, 11.243], [3.025, 3.365, 5.657], [4.054, 11.642, 4.914], [0.574, 7.748, 8.976], [0.557, 2.612, 1.668], [1.355, 0.984, 3.95], [10.656, 9.388, 3.988], [1.539, 5.253, 8.235], [4.25, 7.757, 9.137], [4.639, 1.651, 0.476], [1.055, 10.677, 5.727], [5.083, 8.872, 5.078], [2.144, 8.19, 2.83], [9.291, 7.173, 3.061], [10.449, 3.816, 7.513], [3.074, 11.0, 7.929], [0.162, 9.975, 1.133], [6.523, 7.834, 7.431], [7.998, 0.275, 4.811], [5.315, 1.085, 9.452], [10.466, 2.702, 4.783], [9.238, 7.363, 9.195], [2.278, 0.16, 0.672], [7.312, 2.871, 0.933], [5.856, 5.057, 6.913], [7.334, 3.953, 8.968], [7.453, 4.342, 4.231], [7.917, 8.895, 5.029], [6.456, 2.077, 6.498], [4.071, 7.615, 0.14], [5.95, 1.504, 2.979], [8.254, 9.836, 2.454], [10.388, 4.969, 10.217], [10.444, 9.981, 8.102]]}}, "run_times": ["melt and quench on the learned potential PET-MAD-S 1.6 (with VASP's single points, to correct its pressure), 6 runs (100 atoms): 3,838 to 4,785 s each on 4 vCPUs (Intel Xeon).", "r²SCAN+rVV10 relaxation in VASP, 6 runs (100 atoms): 521 to 2,326 s each on 16 vCPUs (AMD EPYC, Intel Xeon).", "r²SCAN response to a field in VASP, 4 runs (100 atoms): 1,794 to 4,649 s each on 16 vCPUs (AMD EPYC, Intel Xeon).", "r²SCAN+rVV10 force constants in VASP, 4 runs (100 atoms): 1,650 to 4,526 s each on 16 vCPUs (AMD EPYC, Intel Xeon).", "r²SCAN+rVV10 elastic constants in VASP, 6 runs (100 atoms): 1,984 to 4,798 s each on 16 vCPUs (AMD EPYC, Intel Xeon).", "HSE06 levels in VASP, 4 runs (100 atoms): 392 to 621 s each on 16 vCPUs (AMD EPYC).", "r²SCAN optical spectrum in VASP, 4 runs (100 atoms): 1,079 to 1,886 s each on 16 vCPUs (AMD EPYC, Intel Xeon).", "r²SCAN response to a field in VASP (again, by damped steps, as the Born charges had missed their sum rule) (100 atoms): 3,095 s on 16 vCPUs (Intel Xeon)."]}